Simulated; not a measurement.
{"material": "amorphous HfAl₂O₅", "defect": "Cu in place of Al", "method": "These results are calculated by density functional theory, in the hybrid HSE06 unless a key names another functional. The film is modelled by 6 periodic cells, with no surface, which were chosen from 8 for a low energy and a wide gap. First the learned potential PET-MAD-S 1.6 quenched them from the melt at about 70 K/ps, with springs to keep hot anions from pairing. r²SCAN then aged each by keeping whichever of over 100 local disturbances lowered it, and r²SCAN+rVV10 relaxed it to zero stress. Plain r²SCAN then relaxed its atoms once more. Each site is a random Al atom of a cell. The film only relaxes about the defect, and isn't melted or annealed with it, so an impurity that was there during growth may be bonded otherwise. Our plane-wave PAW DFT code relaxed each charge at fixed volume and spin, first in r²SCAN (500 eV) from distorted starts and from the neighbouring charges' structures, and then in HSE06 (450 eV) from the best of those, at the k-point (¼, ¼, ¼), with Γ too for the band edges. Spin–orbit coupling and zero-point motion are left out. Charged cells have Kumagai and Oba's correction, and vertical levels that of Gake et al., both in our own code, with the film's dielectric constants from perturbation theory in r²SCAN, at Γ in one to three of its cells.", "known_error": "In our tests, mostly on vacancies, H and main-group guests in oxides and nitrides, a site's thermodynamic level in HSE06 moved by 0.05 eV in VASP at the same structures (root mean square), by 0.2 in a cell four times as large, and by 0.2 with 60% more starts, which moved a mean of six sites by 0.1. Most hardly moved, and a few by 1 eV or more. Those starts moved HSE06's vertical levels by 0.4 eV, and formation energies in both HSE06 and r²SCAN by 0.2, apart from two sites in Si₃N₄. Where we compared them, HSE06's gaps of such cells lay from about 1.5 eV under measured ones (SiO₂ and AlN) to about 1 over (Nb₂O₅), so whether a level near an edge is in a real film's gap isn't settled.", "check_against_measurements": "In HSE06, eleven vertical levels in amorphous oxides were 0.9 eV from measured absorption, photoemission and detrapping energies (root mean square), which misses our bar of 0.6, though an absorption also has the attraction that these leave out. The error in a change was 1.2 eV, against 2.1 for predicting none. HSE06's thermodynamic levels in two silicate glasses failed against redox potentials in melts: under 80% of pairs were in order, and changes were worse than predicting none. A melt compensates each charge and these cells don't, and the errors follow the defect's charge, by about 1 eV for each unit.", "definitions": "A level is the Fermi level at which two relaxed charges are equal in energy, whatever barrier lies between them. A vertical level keeps the atoms of its first charge, and has no attraction between electron and hole. Each method's edges are its own highest filled and lowest empty levels of the same cell with nothing added. They can be tail states, and they and the film's own traps can lie on the miscoordinated atoms that a fast quench leaves. U is the level at which a charge gains an electron less that at which it loses one. It is given only at sites where every carrier is on or beside the defect, and the spin on the Cu changes in both steps with no bond between anions made or broken, so its mean needn't be the difference of the mean levels. A carrier counts as spread if under about half of it lies in a sphere of 15 atoms' volume. So small a cell can't hold a shallow, hydrogen-like state. A state with no unpaired electron is spin-restricted. Each method has its own state of each charge, which is the lowest that it found, except that one with a spread carrier has to be 0.7 eV lower to count, and one with a carrier trapped elsewhere 0.5 eV. Charges that weren't tried can be lower, as the film itself can trap further carriers. A bond is any contact within 0.45 Å of the covalent radii's sum that no third atom bridges at over 80°. Formation energies have the Fermi level at the method's own valence edge, and exchange atoms with fcc Cu and fcc Al. They leave out what the glass itself gained, where undoing the defect shows a gain. If the Cu held all the change, its formal valence would be the charge plus 3. An atom's spin or share is that in its Voronoi cell.", "charges_tried": ["+1", "0", "−1", "−2"], "site": "4 of 6", "place_angstrom": [4.8, 0.83, 2.6], "bonds_of_the_Al_that_was_there_in_r2scan": "O at 1.72, O at 1.76, O at 1.78, O at 1.81 Å", "the_host_cells_atoms_by_number_of_bonds_in_r2scan": {"Al": {"4": 11, "5": 14, "6": 3}, "Hf": {"5": 1, "6": 5, "7": 7, "8": 1}, "O": {"3": 56, "4": 14}}, "structure_before_relaxing_made_from_the_r2scan_host": {"lattice_angstrom": [[10.934, -0.14, -0.253], [-0.141, 10.723, 0.307], [-0.256, 0.307, 10.741]], "positions_angstrom": {"Al1": [0.9, 2.64, 5.91], "Al2": [6.84, 1.38, 4.79], "Al3": [3.0, 7.56, 7.32], "Al4": [10.13, 5.94, 3.9], "Al5": [8.46, 6.09, 8.1], "Al6": [3.9, 10.09, 0.85], "Al7": [1.89, 6.0, 2.63], "Al8": [7.35, 5.9, 5.12], "Al9": [3.39, 3.3, 1.44], "Al10": [8.33, 7.01, 1.86], "Al11": [2.04, 9.38, 3.43], "Al12": [5.08, 3.22, 9.23], "Al13": [4.95, 5.26, 10.71], "Al14": [5.94, 6.22, 2.27], "Al15": [8.97, 0.22, 1.01], "Al16": [9.82, 8.04, 5.86], "Al17": [10.55, 1.04, 7.69], "Al18": [1.89, 9.73, 9.58], "Al19": [10.2, 8.96, 8.16], "Al20": [4.28, 7.53, 0.59], "Al21": [3.01, 4.69, 5.43], "Al22": [5.06, 3.91, 3.64], "Al23": [5.84, 6.25, 7.98], "Al24": [6.7, 0.94, -0.03], "Al25": [0.56, 5.75, 6.93], "Al26": [4.24, 2.04, 6.36], "Al27": [8.37, 3.32, 3.87], "Hf28": [4.0, 7.22, 4.4], "Hf29": [5.2, 9.39, 6.72], "Hf30": [0.33, 3.38, 2.32], "Hf31": [2.12, 2.41, 9.11], "Hf32": [7.44, 0.82, 7.65], "Hf33": [1.56, 6.05, 10.22], "Hf34": [10.25, 0.5, 3.95], "Hf35": [8.27, 3.82, 0.59], "Hf36": [10.69, 8.16, 0.79], "Hf37": [6.69, 8.68, 10.14], "Hf38": [0.94, 0.61, 0.81], "Hf39": [10.09, 3.58, 8.93], "Hf40": [7.44, 9.19, 4.22], "Hf41": [1.86, 10.45, 6.56], "O42": [3.47, 10.21, 2.67], "O43": [1.66, 6.58, 8.1], "O44": [9.22, 10.41, 8.23], "O45": [0.13, 1.85, 9.86], "O46": [1.21, 11.11, 8.51], "O47": [4.93, 4.64, 1.82], "O48": [6.63, 3.05, 3.89], "O49": [6.11, 0.31, 3.58], "O50": [8.25, 7.4, 5.01], "O51": [1.39, 4.44, 6.02], "O52": [7.1, 5.65, 6.84], "O53": [1.16, 10.37, 4.58], "O54": [1.91, 2.19, 1.54], "O55": [6.97, 10.4, 6.09], "O56": [7.01, 7.81, 2.64], "O57": [2.44, 1.8, 5.98], "O58": [3.19, 5.27, 3.77], "O59": [5.22, 0.73, 0.87], "O60": [6.11, 3.84, 10.69], "O61": [9.22, 3.45, 2.39], "O62": [10.06, 10.07, 0.39], "O63": [6.19, 1.78, 9.06], "O64": [8.75, 7.68, 0.3], "O65": [9.27, 7.61, 7.56], "O66": [0.29, 8.8, 9.83], "O67": [1.02, 6.71, 1.07], "O68": [3.43, 6.35, 10.47], "O69": [-0.01, 1.0, 6.14], "O70": [8.74, 4.92, 4.53], "O71": [2.76, 9.15, 8.17], "O72": [6.19, 1.91, 6.39], "O73": [0.29, 9.06, 6.97], "O74": [4.41, 7.23, 2.35], "O75": [7.53, 10.19, 0.2], "O76": [0.53, 2.8, 7.7], "O77": [6.3, 9.81, 8.47], "O78": [2.5, 0.6, 10.35], "O79": [4.18, 0.24, 6.24], "O80": [8.42, 4.79, 9.39], "O81": [3.49, 6.19, 6.14], "O82": [5.21, 9.02, 0.2], "O83": [3.61, 3.36, 10.44], "O84": [7.11, 7.07, 8.9], "O85": [5.04, 4.98, 8.83], "O86": [10.49, 1.15, 1.88], "O87": [10.36, 3.62, 0.23], "O88": [-0.1, 6.77, 5.61], "O89": [3.15, 8.67, 5.77], "O90": [0.32, 2.59, 4.22], "O91": [8.98, 2.14, 7.96], "O92": [8.61, 1.71, 4.59], "O93": [10.08, 5.15, 7.61], "O94": [7.62, 5.42, 1.79], "O95": [0.99, 9.52, 2.05], "O96": [8.11, 1.76, 0.65], "O97": [5.64, 8.34, 5.02], "O98": [4.2, 2.47, 2.83], "O99": [4.32, 3.54, 5.32], "O100": [2.15, 4.62, 1.44], "O101": [9.31, 9.54, 5.07], "O102": [4.77, 7.62, 7.74], "O103": [9.88, 7.18, 2.62], "O104": [5.92, 6.62, 0.36], "O105": [5.86, 5.68, 4.08], "O106": [2.15, 7.62, 3.52], "O107": [1.23, 4.25, 9.55], "O108": [3.85, 2.57, 8.04], "O109": [8.52, 10.3, 2.91], "O110": [0.46, 5.19, 3.32], "O111": [2.63, 8.92, 11.02], "Cu112": [4.8, 0.83, 2.6]}}, "gap_in_hse06_ev": 5.54, "gap_in_r2scan_ev": 4.41, "levels": [{"charges": "+1/0", "above_valence_edge_in_hse06_ev": 1.21, "below_conduction_edge_in_hse06_ev": 4.33, "above_valence_edge_in_r2scan_ev": -0.08, "notes_on_hse06": ["Here the spin changes on the atoms beside the Cu, and hardly on the Cu itself."]}, {"charges": "0/−1", "above_valence_edge_in_hse06_ev": 0.99, "below_conduction_edge_in_hse06_ev": 4.54, "above_valence_edge_in_r2scan_ev": 0.77, "notes_on_hse06": ["Here the spin changes on the atoms beside the Cu, and hardly on the Cu itself."]}, {"charges": "−1/−2", "above_valence_edge_in_hse06_ev": 3.49, "below_conduction_edge_in_hse06_ev": 2.05, "above_valence_edge_in_r2scan_ev": 2.54}, {"charges": "+1/−1", "above_valence_edge_in_hse06_ev": 1.1, "below_conduction_edge_in_hse06_ev": 4.44, "above_valence_edge_in_r2scan_ev": 0.34}], "vertical_levels": [{"from_charge": "+1", "to_charge": "0", "above_valence_edge_in_hse06_ev": 4.17, "below_conduction_edge_in_hse06_ev": 1.37}, {"from_charge": "0", "to_charge": "−1", "above_valence_edge_in_hse06_ev": 2.49, "below_conduction_edge_in_hse06_ev": 3.05}, {"from_charge": "−1", "to_charge": "−2", "above_valence_edge_in_hse06_ev": 4.72, "below_conduction_edge_in_hse06_ev": 0.81}, {"from_charge": "−2", "to_charge": "−1", "above_valence_edge_in_hse06_ev": 2.11, "below_conduction_edge_in_hse06_ev": 3.42}], "states_in_hse06": [{"charge": "+1", "unpaired_electrons": 1, "carriers": "on or beside the defect", "lowest_of_the_charges_tried_at_fermi_levels": "below 1.10 eV", "formation_energy_in_r2scan_ev": 7.77, "correction_included_in_hse06_ev": 0.17, "bonds_of_the_added_Cu": "O at 1.86, O at 2.04, O at 2.11, O at 2.11, O at 2.18 Å", "new_bonds_between_anions": ["O49–O55 at 1.49 Å"], "atoms_with_most_spin": [{"atom": "Cu112", "spin": 0.78}], "other_minima": [{"uncorrected_energy_over_this_in_hse06_ev": 0.76, "unpaired_electrons": 3}, {"uncorrected_energy_over_this_in_hse06_ev": 0.78, "unpaired_electrons": 1}], "unpaired_electrons_tried_in_either_method": [1, 3], "starts": {"HSE06": 8, "r²SCAN": 30}, "largest_force_ev_per_angstrom": 0.027, "relaxed_positions_of_atoms_that_moved_over_0.15_angstrom": {"Al2": [6.88, 1.56, 5.12], "Al3": [3.12, 7.47, 7.15], "Al6": [4.19, 10.28, 1.27], "Al15": [9.09, 0.2, 0.91], "Al17": [10.67, 1.02, 7.9], "Al18": [2.53, 10.05, 9.41], "Al20": [4.21, 7.47, 0.46], "Al24": [6.69, 1.08, 0.22], "Al26": [4.02, 2.13, 6.41], "Hf28": [4.09, 7.27, 4.29], "Hf29": [5.06, 9.63, 6.69], "Hf31": [2.15, 2.83, 9.46], "Hf32": [7.63, 0.85, 8.27], "Hf33": [1.51, 6.63, 10.03], "Hf38": [1.1, 0.48, 0.78], "Hf39": [10.2, 3.75, 8.95], "Hf40": [7.56, 9.02, 4.05], "Hf41": [1.64, 10.38, 6.54], "O42": [3.52, 9.96, 2.88], "O43": [1.7, 6.73, 7.86], "O45": [0.41, 1.8, 9.85], "O46": [0.97, 10.53, 8.68], "O48": [6.57, 3.05, 4.07], "O49": [6.52, 0.07, 3.86], "O54": [2.08, 2.18, 1.12], "O55": [6.83, 10.42, 5.54], "O57": [2.4, 1.65, 6.01], "O59": [5.45, 0.8, 1.39], "O62": [10.18, 10.02, 0.31], "O63": [6.04, 1.75, 9.31], "O64": [8.6, 7.8, 0.29], "O66": [-0.08, 8.09, 9.84], "O67": [1.15, 6.72, 1.2], "O68": [3.32, 6.17, 10.64], "O71": [3.39, 10.25, 7.88], "O72": [6.87, 1.85, 6.81], "O75": [7.54, 10.32, -0.01], "O76": [0.69, 2.78, 7.78], "O77": [6.38, 9.81, 8.26], "O78": [2.8, 0.41, 10.51], "O79": [4.86, 0.86, 5.48], "O80": [8.56, 4.97, 9.44], "O81": [3.74, 6.24, 6.1], "O82": [5.06, 9.07, 0.29], "O83": [3.77, 3.53, 10.54], "O86": [10.67, 1.08, 1.86], "O89": [3.13, 8.79, 5.89], "O91": [9.19, 2.16, 8.33], "O95": [1.13, 9.34, 1.92], "O98": [4.0, 2.62, 3.07], "O99": [4.36, 3.62, 5.53], "O100": [2.1, 4.43, 1.81], "O102": [4.7, 7.78, 7.87], "O103": [9.79, 7.11, 2.52], "O106": [2.14, 7.54, 3.69], "O107": [1.25, 4.6, 9.57], "O109": [8.65, 10.18, 2.77], "O111": [2.62, 8.44, 10.08], "Cu112": [4.74, 0.94, 3.37]}}, {"charge": "0", "unpaired_electrons": 2, "carriers": "on or beside the defect", "formation_energy_in_r2scan_ev": 7.69, "bonds_of_the_added_Cu": "O at 1.85, O at 1.90, O at 2.07, O at 2.16, O at 2.17 Å", "atoms_with_most_spin": [{"atom": "O49", "spin": 0.83, "from_the_added_atom_angstrom": 1.9, "bonds": "Cu at 1.90, Al at 1.94, Hf at 2.16 Å"}, {"atom": "Cu112", "spin": 0.79}, {"atom": "O79", "spin": 0.11, "from_the_added_atom_angstrom": 2.2, "bonds": "Al at 1.88, Al at 2.04, Cu at 2.16, Hf at 2.18 Å"}], "other_minima": [{"uncorrected_energy_over_this_in_hse06_ev": 0.07, "unpaired_electrons": 0}, {"uncorrected_energy_over_this_in_hse06_ev": 0.09, "unpaired_electrons": 2}, {"uncorrected_energy_over_this_in_hse06_ev": 0.45, "unpaired_electrons": 0}, {"uncorrected_energy_over_this_in_hse06_ev": 1.37, "unpaired_electrons": 0, "carriers": "some trapped elsewhere in the film"}], "unpaired_electrons_tried_in_either_method": [0, 2], "starts": {"HSE06": 7, "r²SCAN": 23}, "largest_force_ev_per_angstrom": 0.028, "relaxed_positions_of_atoms_that_moved_over_0.15_angstrom": {"Al2": [6.72, 1.33, 4.97], "Al3": [3.12, 7.44, 7.12], "Al4": [9.99, 5.87, 3.87], "Al6": [4.11, 10.35, 1.12], "Al18": [2.47, 10.01, 9.35], "Al20": [4.15, 7.47, 0.46], "Al24": [6.72, 1.08, 0.08], "Hf29": [5.11, 9.61, 6.71], "Hf31": [2.15, 2.77, 9.4], "Hf33": [1.47, 6.58, 10.0], "Hf36": [10.61, 8.02, 0.74], "Hf38": [1.0, 0.48, 0.71], "Hf41": [1.68, 10.37, 6.47], "O42": [3.45, 10.03, 2.72], "O43": [1.71, 6.7, 7.85], "O46": [0.91, 10.5, 8.64], "O48": [6.51, 2.94, 3.92], "O49": [6.39, 0.11, 3.5], "O54": [2.02, 2.19, 0.99], "O57": [2.53, 1.62, 6.02], "O59": [5.32, 0.96, 1.1], "O64": [8.59, 7.76, 0.34], "O66": [-0.11, 8.08, 9.81], "O68": [3.29, 6.17, 10.63], "O71": [3.37, 10.19, 7.85], "O72": [6.31, 2.0, 6.62], "O73": [0.33, 8.92, 6.87], "O76": [0.72, 2.73, 7.75], "O78": [2.72, 0.46, 10.37], "O79": [4.8, 0.67, 5.22], "O80": [8.52, 4.92, 9.41], "O81": [3.74, 6.21, 6.07], "O82": [4.97, 9.07, 0.26], "O83": [3.74, 3.56, 10.48], "O86": [10.66, 1.06, 1.87], "O95": [1.11, 9.35, 1.82], "O98": [3.9, 2.63, 2.98], "O100": [2.04, 4.43, 1.78], "O102": [4.71, 7.76, 7.83], "O107": [1.2, 4.55, 9.54], "O111": [2.56, 8.41, 10.06], "Cu112": [4.77, 1.01, 3.09]}}, {"charge": "−1", "unpaired_electrons": 1, "carriers": "on or beside the defect", "lowest_of_the_charges_tried_at_fermi_levels": "above 1.10 eV and below 3.49 eV", "formation_energy_in_r2scan_ev": 8.45, "correction_included_in_hse06_ev": 0.03, "bonds_of_the_added_Cu": "O at 1.83, O at 1.84, O at 2.04, O at 2.21 Å", "atoms_with_most_spin": [{"atom": "Cu112", "spin": 0.79}], "unpaired_electrons_tried_in_either_method": [1], "starts": {"HSE06": 3, "r²SCAN": 19}, "largest_force_ev_per_angstrom": 0.021, "relaxed_positions_of_atoms_that_moved_over_0.15_angstrom": {"Al4": [9.96, 5.93, 3.91], "Al6": [4.1, 10.35, 1.02], "Al7": [1.79, 5.93, 2.76], "Al18": [2.23, 9.83, 9.45], "Al20": [4.14, 7.45, 0.54], "Al24": [6.76, 1.09, 0.0], "Hf31": [2.12, 2.76, 9.44], "Hf33": [1.43, 6.55, 10.06], "Hf36": [10.6, 8.03, 0.75], "Hf38": [1.01, 0.49, 0.73], "O43": [1.67, 6.75, 7.94], "O46": [0.79, 10.52, 8.72], "O48": [6.51, 2.93, 3.87], "O49": [6.33, 0.13, 3.59], "O50": [8.33, 7.34, 4.84], "O54": [2.06, 2.19, 0.93], "O57": [2.43, 1.73, 6.11], "O59": [5.31, 0.96, 0.91], "O64": [8.58, 7.77, 0.36], "O65": [9.24, 7.71, 7.45], "O66": [-0.12, 8.09, 9.81], "O67": [1.0, 6.61, 1.2], "O68": [3.29, 6.17, 10.62], "O71": [3.0, 9.42, 7.94], "O73": [0.34, 8.99, 6.83], "O76": [0.64, 2.75, 7.79], "O78": [2.68, 0.43, 10.29], "O79": [4.29, 0.32, 5.89], "O80": [8.49, 4.92, 9.41], "O82": [4.97, 9.02, 0.25], "O83": [3.73, 3.59, 10.48], "O86": [10.73, 1.1, 1.88], "O95": [1.05, 9.36, 1.88], "O96": [8.26, 1.76, 0.61], "O98": [3.91, 2.6, 2.96], "O100": [2.03, 4.42, 1.83], "O107": [1.19, 4.53, 9.57], "O109": [8.68, 10.26, 2.85], "O110": [0.31, 5.15, 3.42], "O111": [2.41, 8.41, 10.43], "Cu112": [4.91, 1.05, 2.9]}}, {"charge": "−2", "unpaired_electrons": 0, "carriers": "on or beside the defect", "lowest_of_the_charges_tried_at_fermi_levels": "above 3.49 eV", "formation_energy_in_r2scan_ev": 11.0, "correction_included_in_hse06_ev": 0.38, "bonds_of_the_added_Cu": "O at 1.89, O at 1.91, O at 2.21 Å", "unpaired_electrons_tried_in_either_method": [0, 2], "starts": {"HSE06": 2, "r²SCAN": 16}, "largest_force_ev_per_angstrom": 0.021, "relaxed_positions_of_atoms_that_moved_over_0.15_angstrom": {"Al4": [9.97, 5.94, 3.92], "Al6": [4.11, 10.4, 1.03], "Al7": [1.79, 5.93, 2.77], "Al18": [2.19, 9.81, 9.49], "Al20": [4.13, 7.48, 0.57], "Hf31": [2.12, 2.75, 9.47], "Hf33": [1.42, 6.55, 10.08], "Hf36": [10.58, 8.03, 0.75], "Hf37": [6.54, 8.71, 10.17], "Hf38": [1.01, 0.48, 0.74], "O42": [3.35, 10.07, 2.56], "O43": [1.67, 6.74, 7.96], "O46": [0.79, 10.53, 8.71], "O49": [6.36, 0.09, 3.52], "O50": [8.34, 7.33, 4.84], "O54": [2.06, 2.19, 0.96], "O59": [5.26, 1.04, 0.72], "O63": [6.34, 1.87, 9.01], "O64": [8.57, 7.76, 0.36], "O65": [9.23, 7.71, 7.45], "O66": [-0.12, 8.11, 9.8], "O67": [0.96, 6.61, 1.21], "O68": [3.29, 6.21, 10.6], "O71": [2.94, 9.34, 8.0], "O73": [0.34, 8.99, 6.84], "O76": [0.68, 2.75, 7.81], "O78": [2.64, 0.44, 10.3], "O79": [4.23, 0.27, 6.08], "O80": [8.5, 4.91, 9.42], "O82": [4.95, 9.04, 0.24], "O83": [3.71, 3.62, 10.5], "O86": [10.72, 1.11, 1.89], "O95": [0.94, 9.36, 1.95], "O96": [8.26, 1.75, 0.59], "O98": [3.88, 2.65, 3.04], "O99": [4.34, 3.58, 5.49], "O100": [2.04, 4.43, 1.82], "O107": [1.18, 4.54, 9.58], "O108": [3.82, 2.54, 8.19], "O109": [8.72, 10.23, 2.84], "O110": [0.31, 5.15, 3.42], "O111": [2.36, 8.43, 10.52], "Cu112": [4.68, 0.95, 3.2]}}]}